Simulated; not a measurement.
{"film": "amorphous La₂O₃", "guest": "Tl", "method": "Plane-wave PAW DFT in our DFT code, at Γ, in fixed periodic cells with one added atom of the guest. Many starts were proposed by a learned potential, and r²SCAN found every structure here, with a cutoff of 330 eV, coarse grids and a held total spin. Energies are single points at those structures, with a free spin and the program's search for lower electronic states, in r²SCAN, r²SCAN+rVV10 and PBEsol at 570 eV, and in HSE06 and DD-PBE0 at 510 eV. (The cutoffs are smooth, and the program's warnings quote their upper ends, 10% higher.) Another method may prefer another site, spin or path than r²SCAN's. DD-PBE0 is PBE0 with 1/ε∞ of exact exchange, here 0.24. A full shell with a wide gap was tested for a magnetic state only in r²SCAN. There is no spin–orbit coupling, and no thermal or zero-point term. A cell's highest filled and lowest empty Kohn–Sham levels are given where they lie at the guest, shifted for its images, which can put them outside the gap.", "cells": "The film is modelled by 6 periodic cells, with no surface, which were chosen from 9 for a low energy and a wide gap. First the learned potential PET-MAD-S 1.6 quenched them from the melt at a median rate of about 400 K/ps, with springs to keep hot anions from pairing. r²SCAN, in an earlier build of our DFT code, then aged each by keeping whichever of over 100 local disturbances lowered it, and r²SCAN+rVV10 relaxed it to zero stress. This record uses 2 of them. Cell 2 is left out, as its film partly crystallised during the searches.", "check_against_measurements": "We found no measured energy of solution or charge level to check these against. Ten ions' bonds in silica, two silicate glasses and As₂Se₃ were a mean of 3.7% from those in X-ray absorption, and mostly too long, which missed our mark of 3%. The measured ions have compensating charges nearby, which these lack, and six are in a glass of another composition.", "known_errors": "Cells scatter by a median 0.14 eV, and in 10 trials another seed's first search moved the stablest energy by a mean of 0.15 eV (each about 6% of a typical one), and at worst by 0.65 eV. In cells four times as large, 9 energies at charge +1 moved by a mean of 0.02 eV (about 1%), 16 at +2 by 0.10 eV (2%), and 10 at higher charges by 0.25 eV (5%), and at worst by 0.53 eV. About a tenth of charged sites have a potential that is centred away from the guest, and can be further off. VASP's r²SCAN, at the same structures, differed from 21 energies of solution by a mean of 0.04 eV (1.5%). A search twice as hard found a site over 0.1 eV lower for 16 of 81 charges, and ended that much higher for 3. Real films have rarer and deeper sites, and other defects, than a few small cells do, and their density may differ.", "film_alone": {"atoms_in_a_cell": {"La": 42, "O": 63}, "density_g_per_cm3": 6.2, "r²SCAN_permittivity_at_Γ_as_a_median_of_three_cells": {"static": 26.45, "optical": 4.24}, "gap_at_Γ_eV": {"r²SCAN": 3.77, "r²SCAN+rVV10": 3.68, "PBEsol": 3.3, "HSE06": 4.79, "DD-PBE0": 5.44}}, "definitions": "An energy of solution is that of moving one atom from its own crystal (hcp Tl, relaxed in each semilocal method on a dense mesh), or from the vacuum, to the lowest site found in a cell. Any electrons go to or from the middle of that method's gap. A real contact sets another Fermi level, and each eV higher adds the charge × 1 eV, so a negative energy needn't mean that the metal dissolves. A charge is the whole cell's, and needn't be the guest's oxidation state. Its images are corrected by Kumagai and Oba's scheme. Charges from 0 to +3 were tried. A learned potential relaxed over 100 starts in a cell, in its voids and its bonds, and at each charge r²SCAN relaxed the lowest few and some others. In cell 2 r²SCAN also started from low sites found there for Mg, Nb and Ge. In cell 3 r²SCAN also started from low sites found there for Mo and Pt. The guest replaces no atom, so a slow reaction with the film could end lower. A charge has values only if r²SCAN leaves no loose electron, hole or spin in the film in at least half of the cells, though the film's own bonds may take up or give a pair of electrons. A level under 0 or over the gap lies in a band. Two of the film's atoms count as bonded up to 0.33 Å over their covalent radii's sum, unless both are Si, Ge, B or P and they share two or more N, O or C neighbours. A bond is listed as broken or made only if their distance also changes by over 0.5 Å, and a metal's contacts with metals, Si or Ge aren't listed.", "stablest_charge_at_mid-gap": {"r²SCAN": "+1", "r²SCAN+rVV10": "+1", "PBEsol": "+1", "HSE06": "+1", "DD-PBE0": "+1"}, "its_mean_energy_of_solution_eV": {"from_its_crystal": {"r²SCAN+rVV10": 0.37, "PBEsol": 0.44}, "from_the_free_atom": {"r²SCAN+rVV10": -1.98, "PBEsol": -1.95, "HSE06": -1.33, "DD-PBE0": -1.34}}, "references'_moments_μB": {"the_free_atom": 1.0}, "mean_charge_levels_over_the_valence_edge_eV": {"r²SCAN": {"+3/+1": 0.77, "+1/0": 2.81}, "r²SCAN+rVV10": {"+3/+1": 0.76, "+1/0": 2.78}, "PBEsol": {"+3/+1": 0.62, "+1/0": 2.57}, "HSE06": {"+3/+1": 1.53, "+1/0": 3.54}, "DD-PBE0": {"+3/+1": 1.85, "+1/0": 3.87}}, "methods_agree_on": {"the_stablest_charge": true, "the_sign_from_its_crystal": true, "the_sign_from_the_free_atom": true}, "by_charge": {"0": {"mean_from_its_crystal_eV": {"r²SCAN": 1.56, "r²SCAN+rVV10": 1.31, "PBEsol": 1.35}, "mean_from_the_free_atom_eV": {"r²SCAN": -0.52, "r²SCAN+rVV10": -1.04, "PBEsol": -1.03, "HSE06": -0.19, "DD-PBE0": -0.2}, "r²SCAN_lowest_sites": {"cell 1": {"from_its_crystal_eV": 1.67, "film's_bonds_changed": {"broken": {"La–O": 31}, "made": {"La–O": 30}}, "neighbours_Å": "O 2.32, O 2.43, La 3.08, La 3.30", "guest's_Bader_charge_e": 0.08, "cell's_moment_μB": 1.0, "guest's_Hirshfeld_moment_μB": 0.31, "highest_filled_level": {"over_the_film's_valence_edge_eV": 2.37, "share_on_the_guest": 0.36}}, "cell 3": {"from_its_crystal_eV": 1.45, "film's_bonds_changed": "none", "neighbours_Å": "O 2.33, La 3.27, La 3.29", "guest's_Bader_charge_e": 0.1, "cell's_moment_μB": 1.0, "guest's_Hirshfeld_moment_μB": 0.36, "highest_filled_level": {"over_the_film's_valence_edge_eV": 2.29, "share_on_the_guest": 0.39}, "lowest_empty_level": {"over_the_film's_valence_edge_eV": 3.25, "share_on_the_guest": 0.34}, "atoms_within_3.6_Å_of_the_guest_xyz": "O 0.68 -1.40 1.73; O -1.86 -1.56 -1.72; O 1.86 2.30 0.31; O -1.66 2.50 -0.40; La 2.73 0.98 -1.50; La -2.28 0.85 -2.21; O -0.93 2.01 2.68; La -0.76 -0.50 3.37; O 1.83 -0.76 -2.91"}}}, "+1": {"mean_from_its_crystal_eV": {"r²SCAN+rVV10": 0.37, "PBEsol": 0.44}, "mean_from_the_free_atom_eV": {"r²SCAN+rVV10": -1.98, "PBEsol": -1.95, "HSE06": -1.33, "DD-PBE0": -1.34}, "r²SCAN_lowest_sites": {"cell 1": {"charge_correction_in_that_eV": 0.07, "film's_bonds_changed": {"broken": {"La–O": 32}, "made": {"La–O": 30}}, "neighbours_Å": "O 2.31, O 2.34, O 2.41, La 3.21, La 3.29", "guest's_Bader_charge_e": 0.52, "cell's_moment_μB": 0, "highest_filled_level": {"over_the_film's_valence_edge_eV": -0.05, "share_on_the_guest": 0.24}, "atoms_within_3.6_Å_of_the_guest_xyz": "O 0.03 -1.79 -1.46; O -1.36 1.19 -1.49; O 1.82 1.03 -1.20; O 0.65 2.42 1.95; La 0.26 -0.90 3.07; La -1.72 2.18 1.76; O -0.33 -2.80 1.71; La 2.29 -1.27 -2.13; La -1.29 -0.68 -3.15; La -1.67 -3.04 -0.26; La 0.16 2.82 -2.20"}, "cell 3": {"from_its_crystal_eV": 0.58, "charge_correction_in_that_eV": 0.05, "film's_bonds_changed": "none", "neighbours_Å": "O 2.37, O 2.50, O 2.69, La 3.28", "guest's_Bader_charge_e": 0.57, "cell's_moment_μB": 0, "highest_filled_level": {"over_the_film's_valence_edge_eV": 0.13, "share_on_the_guest": 0.22}, "atoms_within_3.6_Å_of_the_guest_xyz": "O 0.59 -1.60 1.64; O 1.71 1.78 0.45; O -1.72 2.06 -0.24; O -1.97 -1.85 -1.65; La 2.77 0.71 -1.46; La -2.40 0.53 -2.17; O -0.98 1.69 2.74; O 1.75 -1.02 -2.70; La -0.04 3.29 1.21; O -2.74 -0.84 2.16"}}}, "+2": {"mean_from_its_crystal_eV": {"r²SCAN": 2.02, "r²SCAN+rVV10": 1.7, "PBEsol": 1.75}, "mean_from_the_free_atom_eV": {"r²SCAN": -0.06, "r²SCAN+rVV10": -0.65, "PBEsol": -0.63, "HSE06": -0.1, "DD-PBE0": -0.12}, "r²SCAN_lowest_sites": {"cell 1": {"from_its_crystal_eV": 2.27, "charge_correction_in_that_eV": 0.23, "film's_bonds_changed": {"broken": {"La–O": 29}, "made": {"La–O": 31}}, "neighbours_Å": "O 2.25, O 2.27, O 2.27, O 2.54, La 3.24", "guest's_Bader_charge_e": 0.85, "cell's_moment_μB": 1.0, "guest's_Hirshfeld_moment_μB": 0.26, "highest_filled_level": {"over_the_film's_valence_edge_eV": 0.2, "share_on_the_guest": 0.3}, "lowest_empty_level": {"over_the_film's_valence_edge_eV": 1.02, "share_on_the_guest": 0.3}, "atoms_within_3.6_Å_of_the_guest_xyz": "O -0.10 -1.84 -1.30; O -1.46 1.11 -1.33; O 1.75 0.96 -1.09; O 0.44 1.53 1.99; La 0.07 -0.96 3.09; La 2.17 -1.39 -2.10; La -1.99 2.01 1.80; O -0.51 -2.88 1.77; La 0.02 2.76 -2.16; La -1.45 -0.78 -3.09; La 2.57 2.44 0.62"}, "cell 3": {"from_its_crystal_eV": 1.77, "charge_correction_in_that_eV": 0.18, "film's_bonds_changed": {"made": {"La–O": 1}}, "neighbours_Å": "O 2.27, O 2.29, O 2.33, O 2.54", "guest's_Bader_charge_e": 0.88, "cell's_moment_μB": 1.0, "guest's_Hirshfeld_moment_μB": 0.27, "highest_filled_level": {"over_the_film's_valence_edge_eV": 0.53, "share_on_the_guest": 0.3}, "lowest_empty_level": {"over_the_film's_valence_edge_eV": 1.3, "share_on_the_guest": 0.3}}}}, "+3": {"mean_from_its_crystal_eV": {"r²SCAN": 2.88, "r²SCAN+rVV10": 2.53, "PBEsol": 2.49}, "mean_from_the_free_atom_eV": {"r²SCAN": 0.8, "r²SCAN+rVV10": 0.18, "PBEsol": 0.1, "HSE06": 0.4, "DD-PBE0": 0.39}, "r²SCAN_lowest_sites": {"cell 1": {"from_its_crystal_eV": 3.32, "charge_correction_in_that_eV": 0.55, "film's_bonds_changed": {"broken": {"La–O": 30}, "made": {"La–O": 31}}, "neighbours_Å": "O 2.08, O 2.13, O 2.19, O 2.21", "guest's_Bader_charge_e": 1.32, "cell's_moment_μB": 0, "lowest_empty_level": {"over_the_film's_valence_edge_eV": 1.65, "share_on_the_guest": 0.31}, "atoms_within_3.6_Å_of_the_guest_xyz": "O -0.24 -1.79 -1.04; O 0.21 1.08 1.83; O 1.71 0.89 -1.04; O -1.57 1.06 -1.15; La 2.06 -1.52 -2.06; La -0.13 -1.13 3.17; La -2.20 1.90 1.83; La -0.13 2.72 -2.13; La -1.62 -0.86 -3.02; La 2.46 2.46 0.69; O -0.67 -2.98 1.84"}, "cell 3": {"from_its_crystal_eV": 2.43, "charge_correction_in_that_eV": 0.45, "film's_bonds_changed": {"broken": {"La–O": 1}, "made": {"La–O": 1}}, "neighbours_Å": "O 2.08, O 2.15, O 2.19, O 2.23", "guest's_Bader_charge_e": 1.37, "cell's_moment_μB": 0, "lowest_empty_level": {"over_the_film's_valence_edge_eV": 1.86, "share_on_the_guest": 0.32}, "atoms_within_3.6_Å_of_the_guest_xyz": "O -0.14 -0.43 2.04; O -0.02 1.85 -1.11; O 0.35 -1.09 -1.86; O -2.10 -0.54 -0.49; La -2.24 2.30 0.57; La 1.66 -2.78 -0.89; O 2.93 -1.53 0.87; O 0.25 -3.30 0.95; O 2.34 1.99 1.69; La -1.96 -2.91 0.46; La -1.94 -0.33 -2.95; La 1.60 0.53 -3.15"}}}}, "doubts": ["Some of these results are doubtful; see the notes after them."], "notes_on_the_results": {"doubts": ["At charge 0 in cell 1, the film ends 1.62 eV lower in r²SCAN once the guest is taken out again, and that gain isn't counted.", "At charge +1 in cell 1, the film ends 1.62 eV lower in r²SCAN once the guest is taken out again, and that gain isn't counted.", "At charge +2 in cell 1, the film ends 1.62 eV lower in r²SCAN once the guest is taken out again, and that gain isn't counted.", "At charge +3 in cell 1, the film ends 1.62 eV lower in r²SCAN once the guest is taken out again, and that gain isn't counted."]}, "run_times": ["the guest's starting places, by geometry alone, 2 runs: 7 to 10 s each on 4 vCPUs (AMD EPYC 9755).", "relaxations with a learned potential, and not DFT, 16 runs (106 atoms): 3 to 18 s each on one shared H100.", "relaxations at each charge, in r²SCAN at the searches' cutoff, in our DFT code, 2 runs (106 atoms): 106 to 139 s each on one H100.", "relaxations at each charge, in r²SCAN at the searches' cutoff, in our DFT code, 5 runs (106 atoms): 809 to 1,616 s each on 4 vCPUs (AMD EPYC 9755).", "single points in r²SCAN, then r²SCAN+rVV10, then PBEsol, with the search for lower states, in our DFT code, 10 runs (105 to 106 atoms): 85 to 958 s each on 8 vCPUs (AMD EPYC, AMD EPYC 9755).", "single points in HSE06, then DD-PBE0, with the search for lower states, in our DFT code, 2 runs (105 atoms): 14 to 15 s each on one H200.", "relaxations of the film with the guest taken out, in r²SCAN at the searches' cutoff, in our DFT code, 2 runs (105 atoms): 1,003 to 1,132 s each on 4 vCPUs (AMD EPYC 9755).", "single points in r²SCAN, with the search for lower states, in our DFT code (105 atoms): 505 s on 8 vCPUs (AMD EPYC 9755).", "single points in HSE06, then DD-PBE0, with the search for lower states, in our DFT code, 8 runs (106 atoms): 16 to 56 s each on one H100.", "the free atom in r²SCAN, in our DFT code (1 atoms): 1,729 s on 8 vCPUs (Intel Xeon).", "the free atom in r²SCAN+rVV10, in our DFT code (1 atoms): 663 s on 8 vCPUs (AMD EPYC).", "the free atom in PBEsol, in our DFT code (1 atoms): 1,357 s on 8 vCPUs (Intel Xeon).", "the free atom in HSE06, in our DFT code (1 atoms): 475 s on 8 vCPUs (Intel Xeon).", "the free atom in DD-PBE0, in our DFT code (1 atoms): 341 s on 8 vCPUs (AMD EPYC).", "the guest's own crystal, relaxed in r²SCAN, in our DFT code (2 atoms): 27 s on 8 vCPUs (AMD EPYC).", "the guest's own crystal, relaxed in r²SCAN+rVV10, in our DFT code (2 atoms): 35 s on 8 vCPUs (Intel Xeon).", "the guest's own crystal, relaxed in PBEsol, in our DFT code (2 atoms): 21 s on 8 vCPUs (Intel Xeon)."]}